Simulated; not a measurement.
{"formula": "RbCaRu2O8", "space_group": "P-3m1", "property": "orbital make-up of the electronic states", "method": {"name": "r²SCAN, with Löwdin's projections of the states", "program": "our DFT code", "known_error": "In our tests on 61 crystals, our DFT code and VASP agreed within 0.05 eV on a centre and 1 point on a share nine times in ten, but another choice of orbitals often changes a share by 10 to 60% of itself, and typically moves a centre by 0.1 eV, or by 0.3 for an early metal's d and 0.7 for a metal's p."}, "notes": ["Our DFT code projects the states on free atoms' orbitals, made orthogonal by Löwdin's method, and our own script averages over energy, so counts and shares are approximate.", "A shell's centre is the mean energy of the middle 80% of its filled states, over all its element's atoms, and its marks are the means around their 10% and 90% points. Its count includes its share of the bonds, so a formally empty shell has one too.", "What a shell has below the lowest energy that is counted, as in the 2s bands of N, O and F, is left out, so its count can be short.", "Energies are from the Fermi level, and states are counted down to −12 eV, or −17 for Rb 4p. A shell may have gaps between its marks, so its centre is a mean and needn't be a level. Weight in a distant band can pull a mark far out, and the centre too.", "Densities of states are of both spins, and are converged to about 5%, except beside narrow peaks and in dips. Those at the Fermi level are averaged over about 0.1 eV, so beside a steep edge they take in its tail.", "The empty d shell of Rb isn't projected on, though those of Ca, Sr and Ba are. So the other atoms' figures take in part of that weight, and can read up to about a fifth higher than they would beside one of those three.", "The rest of the states lies in shells that aren't named, such as most elements' outer s, or in no orbital, as between the atoms. Most metals' empty p shells aren't projected on, so their neighbours' counts and shares take in part of that weight.", "The empty d shell of Ca is projected on for the shares, and not for the counts.", "The d shell of Ca is wide enough to take in part of the neighbours' states, so its weight at the Fermi level can be too high.", "These states are calculated without spin–orbit coupling, which would split Rb 4p.", "The remaining notes are on the crystal's structure and ground state.", "Without a U, r²SCAN can turn an insulating oxide or halide with moments into a metal.", "r²SCAN can give a metal moments that are too large, or that the real one lacks, and can choose the wrong order."], "caution": "The crystal's structure or ground state is in some doubt; see the notes after the results.", "values": {"filled_shells": {"Rb 4p": {"electrons_per_atom": 6.0, "centre_eV": -10.23, "lower_mark_eV": -10.3, "upper_mark_eV": -10.1}, "Ru 4d": {"electrons_per_atom": 5.3, "centre_eV": -6.53, "lower_mark_eV": -7.0, "upper_mark_eV": -2.7}, "O 2p": {"electrons_per_atom": 4.8, "centre_eV": -4.09, "lower_mark_eV": -6.9, "upper_mark_eV": -2.2}}, "states_at_the_fermi_level_per_eV_per_atom": 0.71, "mean_states_per_eV_per_atom_in_ranges_from_the_fermi_level": {"−1.5 to 0 eV": 0.16, "−0.3 to 0 eV": 0.8, "0 to 0.3 eV": 0.29, "0 to 1.5 eV": 0.28}, "shares_at_the_fermi_level_percent": {"O 2p": 60, "Ru 4d": 37, "Ca 3d": 1, "the rest": 3}, "states_at_the_fermi_level_per_eV_per_atom_of_its_element": {"Ca 3d": 0.065, "Ru 4d": 1.56, "O 2p": 0.63}}, "structure": {"cell": {"a": 5.903, "c": 7.844}, "sites": [["Rb", "1a", 0, 0, 0], ["Ca", "1b", 0, 0, 0.5], ["Ru", "2d", "1/3", "2/3", 0.2354], ["O", "2d", "1/3", "2/3", 0.0157], ["O", "6i", 0.1721, 0.8279, 0.3097]], "relaxed_in": "r²SCAN", "starting_structure": "a calculated one from the Alexandria database"}, "ground_state": {"method": "r²SCAN", "program": "our DFT code", "energy_above_hull_meV_per_atom": 66, "magnetic_order": "ferromagnetic", "kind_of_order_is_decided_in_this_method": false}, "notes_on_the_results": {"notes": ["Within 1.5 eV of the Fermi level the density of states, per eV and atom and averaged over about 0.1 eV, is highest (0.88) at −0.10 eV. It stays above half of that from −0.28 to +0.13 eV. Unaveraged, it is under 0.002, as in a gap or a very light band, from about −2.22 to −0.37 eV.", "The remaining notes are on the crystal's structure and ground state.", "The magnetic order is undecided, since the lowest states are too close to rank with confidence.", "The ground state's Fermi level lies about 0.1 eV below a gap of about 0.7 eV, with 1 hole between them for every 12 atoms.", "The ground state leaves out spin–orbit coupling, which is strong on Ru, and can change or remove the moments, and with them the order and any gap."]}, "run_times": {"this_property": ["Our DFT code, r²SCAN single point with density of states, 2 runs (12 atoms, 245 k-points, 1,521-point k-mesh for the density of states, spin-polarised): 19 to 54 s each on 16 vCPUs.", "Of these, the runs added for the analysis of the shells (methods run: r²SCAN) used 5.1 vCPU-minutes.", "Of these, the runs added for the analysis of the Fermi level (methods run: r²SCAN) used 14 vCPU-minutes.", "A calculation may also rest on runs that weren't added for it."]}}